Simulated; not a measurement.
{"formula": "FeCoP6", "space_group": "C2/m", "property": "orbital make-up of the electronic states", "method": {"name": "r²SCAN, with Löwdin's projections of the states", "program": "our DFT code", "known_error": "In our tests on 61 crystals, our DFT code and VASP agreed within 0.05 eV on a centre and 1 point on a share nine times in ten, but another choice of orbitals often changes a share by 10 to 60% of itself, and typically moves a centre by 0.1 eV, or by 0.3 for an early metal's d and 0.7 for a metal's p."}, "notes": ["Our DFT code projects the states on free atoms' orbitals, made orthogonal by Löwdin's method, and our own script averages over energy, so counts and shares are approximate.", "A shell's centre is the mean energy of the middle 80% of its filled states, over all its element's atoms, and its marks are the means around their 10% and 90% points. Its count includes its share of the bonds, so a formally empty shell has one too.", "Energies are from the Fermi level, and states are counted down to −12 eV, or −17 for P 3p. A shell may have gaps between its marks, so its centre is a mean and needn't be a level. Weight in a distant band can pull a mark far out, and the centre too.", "Densities of states are of both spins, and are converged to about 5%, except beside narrow peaks and in dips. Those at the Fermi level are averaged over about 0.1 eV, so beside a steep edge they take in its tail.", "The rest of the states lies in shells that aren't named, such as most elements' outer s, or in no orbital, as between the atoms. Most metals' empty p shells aren't projected on, so their neighbours' counts and shares take in part of that weight.", "The remaining notes are on the crystal's structure and ground state.", "r²SCAN puts the magnetic metals Cr, Fe and Co too low in energy beside many of their compounds, so one that has been made can seem unstable, most of all where that element is among its competing phases.", "r²SCAN can give a metal moments that are too large, or that the real one lacks, and can choose the wrong order."], "caution": "The crystal's structure or ground state is in some doubt; see the notes after the results.", "structure": {"cell": {"a": 10.89, "b": 7.73, "c": 7.731, "beta": 134.72}, "sites": [["Fe", "4e", 0.25, 0.25, 0], ["Co", "4f", 0.25, 0.25, 0.5], ["P", "4i", 0.1465, 0, 0.7924], ["P", "4i", 0.1526, 0, 0.5079], ["P", "8j", -0.0009, 0.3547, 0.649], ["P", "8j", 0.1451, 0.1497, 0.1462]], "relaxed_in": "r²SCAN", "starting_structure": "a calculated one from the Alexandria database"}, "values": {"filled_shells": {"Fe 3d": {"electrons_per_atom": 6.9, "centre_eV": -2.01, "lower_mark_eV": -4.6, "upper_mark_eV": -0.6}, "Co 3d": {"electrons_per_atom": 7.9, "centre_eV": -2.15, "lower_mark_eV": -4.5, "upper_mark_eV": -1.1}, "P 3p": {"electrons_per_atom": 3.4, "centre_eV": -4.1, "lower_mark_eV": -9.5, "upper_mark_eV": -1.2}}, "states_at_the_fermi_level_per_eV_per_atom": 0.052, "mean_states_per_eV_per_atom_in_ranges_from_the_fermi_level": {"−1.5 to 0 eV": 0.72, "−0.3 to 0 eV": 0.14, "0 to 0.3 eV": 0.22, "0 to 1.5 eV": 0.14}, "shares_at_the_fermi_level_percent": {"Fe 3d": 45, "P 3p": 39, "Co 3d": 7, "the rest": 9}, "states_at_the_fermi_level_per_eV_per_atom_of_its_element": {"Fe 3d": 0.18, "Co 3d": 0.031, "P 3p": 0.027}}, "ground_state": {"method": "r²SCAN", "program": "our DFT code", "energy_above_hull_meV_per_atom": 47, "magnetic_order": "antiferromagnetic", "kind_of_order_is_decided_in_this_method": false}, "notes_on_the_results": {"notes": ["Within 1.5 eV of the Fermi level the density of states, per eV and atom and averaged over about 0.1 eV, is highest (1.39) at the lower end of that range. Within 1.5 eV of the Fermi level it is lowest (0.005) at +1.00 eV.", "The remaining notes are on the crystal's structure and ground state.", "The magnetic order is undecided, since the lowest states are too close to rank with confidence.", "The ground state's bands, in r²SCAN, touch or overlap only slightly, and that functional can close a real gap."]}, "run_times": {"this_property": ["Our DFT code, r²SCAN single point with density of states (32 atoms, 5×5×5 k-mesh, 9×9×9 k-mesh for the density of states, spin-polarised): 2.7 min on 16 vCPUs (AMD EPYC)."]}}